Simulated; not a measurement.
{"subject": "Diffusion of one C adatom on bare rutile TiO₂(110)", "series": ["Adatoms on bare rutile TiO₂(110), in which the adatom changes", "C adatoms on bare faces of compounds and semiconductors, in which the substrate changes"], "substrate": "The cell has Ti₃₆H₁₂O₇₈ and one adatom, in 10.97 × 10.97 Å at 72°, and is 25.6 Å high. The slab was cut from the bulk crystal, with 3 trilayers, of which the lowest is held. Its back has split water, which stands in for the crystal below. Its lattice constants are r²SCAN+rVV10's. Binding on this face swings with the number of layers. On the bare slab, split water is bound about 0.1 eV (8%) more strongly than the mean for six and seven layers, and NH₃ within 2% of it. The slab's highest filled level lies in its lower half, about 0.3 eV inside the upper half's gap. The clean slab was relaxed in each semilocal method, also from one random shake, which found nothing lower by over 0.02 eV.", "method": {"r²SCAN+rVV10": "Plane-wave PAW in the DFT code, with a cutoff of 570 eV (the middle of a smooth one), 2 × 2 k-points centred on Γ, Gaussian smearing of 0.01 eV extrapolated to zero, and a dipole correction. Spin is collinear, with a free moment. Each site and saddle is converged to 0.03 eV/Å on DFT's own forces, and each saddle's DFT curvature along its path is negative or nearly zero, unless a doubt says otherwise. Forces had an SCF tolerance of 1e-6 eV an atom, which is looser than the default. Each energy had the default, and the program's search for lower electronic states.", "rev-vdW-DF2": "Converged in the same way in the same cell, with a cutoff of 510 eV. Its points began at r²SCAN+rVV10's, and it had no search of its own for other sites or paths.", "PBEsol": "Converged in the same way in the same cell, with a cutoff of 510 eV. Its points began at r²SCAN+rVV10's, and it had no search of its own for other sites or paths. It also repeated the top of a rival route, which isn't printed. That is the higher in r²SCAN+rVV10, but the lower here, and so gives this method's barrier.", "HSE06+D3(BJ)": "Single points on r²SCAN+rVV10's structures, at 510 eV, with the search for lower electronic states. D3 has its published weights, under which its coefficients can jump along a path, so the barriers are HSE06's without it. Only each route's highest saddle was repeated.", "search": "The learned potential PET-MAD-S v1.6.0, corrected to this case's 247 r²SCAN+rVV10 points, proposed the structures. From 16 unlike places it found 8 sites and traced 30 paths between sites. Exchange with the surface's atoms isn't covered. Every energy here is DFT's, but which sites a saddle joins, and the stability of each point in other directions, rest on that corrected potential. One more round let routes stop at minima beneath the surface that lie above the lowest site, and gave no clearly lower route on the corrected potential.", "left_out": "The energies have no zero-point or thermal part, and no spin–orbit coupling. The cell is neutral, and the surface has no defects but those named."}, "known_errors": ["Against 87 measured barriers on flat faces, mostly of metals, r²SCAN+rVV10's median error is 26% (0.08 eV), more often too high than too low, which misses our mark of 20%. Between cases that share an adatom or a substrate and differ by over 0.1 eV, it has the right order in 169 of 186 pairs, with a mean error of 47% of the mean difference. The measurements have errors too, and those of different laboratories sometimes differ severalfold. Only 9 of them aren't on metals (Ge(001), Si(001), TiO2(110), graphene), and there the median error is 31% (0.09 eV), or 26% in PBEsol.", "Against 26 measured adsorption energies of metal atoms, nearly all on metals, r²SCAN+rVV10's median error is 26% (0.53 eV; always guessing the measured median gives 15%), and it binds too strongly in 21. That misses our mark of 10%.", "A harder search from other starts, begun on another potential, was made for 19 random cases of this sort (4 slower ones, on the less symmetric faces above all, had not ended, and may do worse). It changed 1 of 18 barriers by over 0.03 eV (+0.12 eV), and 3 more had a value in only one of the searches. Rearranged structures are only met by chance, and it met one over 0.1 eV below the usual search's lowest in 4 of those cases. In one its lowest site was 0.1 eV (3%) lower.", "Thicker or wider slabs of this sort weren't tried with an adatom."], "meanings": "An adsorption energy is from the clean slab and the free atom, and is negative where the atom binds. A barrier for hopping is the highest saddle on the lowest route that was found from the adatom's lowest site to a copy of it, less that site's energy. A structure counts as rearranged, and not as a site, if an atom of the slab has left its place, or if the adatom lies over 2 Å below where it would touch the slab from above (by covalent radii).", "doubts": ["Some of these results are doubtful; see the notes after them."], "energies_eV": {"barrier for hopping, in the easiest direction": {"r²SCAN+rVV10": 1.101, "rev-vdW-DF2": 1.134, "PBEsol": 0.88, "HSE06": 1.148}, "barrier for hopping, in any other direction": {"r²SCAN+rVV10": 2.142, "rev-vdW-DF2": 2.345, "PBEsol": 2.142, "HSE06": 1.751}, "adsorption energy": {"r²SCAN+rVV10": -4.755, "rev-vdW-DF2": -5.226, "PBEsol": -5.493, "HSE06+D3(BJ)": -4.391}, "adsorption energy in the rearranged structure": {"r²SCAN+rVV10": -4.925}}, "agreement_between_methods": ["The barrier for hopping spans 0.268 eV among these 4 methods, or 25% of their mean size.", "The adsorption energy spans 1.102 eV among these 4 methods, or 22% of their mean size.", "They agree on the sign of each energy that more than one of them gives."], "routes_in_r²SCAN+rVV10": {"barrier for hopping, in the easiest direction": "The route runs along the [001] rows. On the corrected potential the route has 3 moves, of 2.8, 2.2 and 2.1 Å, and advances by (-2.4, -1.7) Å.", "barrier for hopping, in any other direction": "The route runs across the [001] rows. On the corrected potential the route has 7 moves, of 1.3, 2.3, 1.2, 1.4, 2.0, 2.2 and 1.3 Å, and advances by (-1.4, 7.0) Å."}, "sites_and_saddles_in_r²SCAN+rVV10": {"lowest site": {"nearest_neighbours_A": "1 O at 1.13", "height_over_the_clean_slab's_outermost_atom_A": 1.86, "most_displaced_atom_of_the_slab": "O, by 0.73 Å", "adatom's_Bader_charge_e": 1.27, "adatom's_Hirshfeld_moment_muB": 0.0, "cell's_moment_muB": 0.49, "highest_filled_and_lowest_empty_level_at_the_sampled_k_points_from_the_vacuum_eV": {"HSE06+D3(BJ)": [-4.3, -4.14]}, "atoms_around_the_adatom_A": "C 0.00 0.00 0.00; O 0.00 0.00 -1.13; O -2.36 -1.74 -1.91; O 2.37 1.73 -1.91; Ti 1.38 1.01 -3.25; Ti -1.38 -1.01 -3.25; O -2.33 0.72 -2.96; O 0.02 2.44 -2.96; O -0.01 -2.45 -2.96; O 2.34 -0.73 -2.96"}, "saddle of the hop in the easiest direction": {"energy_over_the_lowest_site_eV": 1.101, "nearest_neighbours_A": "1 O at 1.25, 1 O at 1.50", "height_over_the_clean_slab's_outermost_atom_A": 1.08, "most_displaced_atom_of_the_slab": "O, by 0.89 Å", "adatom's_Bader_charge_e": 1.14, "adatom's_Hirshfeld_moment_muB": 0.0, "cell's_moment_muB": 0.5, "highest_filled_and_lowest_empty_level_at_the_sampled_k_points_from_the_vacuum_eV": {"HSE06+D3(BJ)": [-5.17, -4.97]}, "adatom's_rough_share_of_the_motion_along_the_path": 0.53, "atoms_around_the_adatom_A": "C 0.00 0.00 0.00; O -0.88 -0.64 -0.63; O 0.87 0.64 -1.03; Ti -0.26 -0.19 -2.56; O 0.87 -1.81 -2.27; O -1.47 1.38 -2.27; Ti 2.15 1.57 -2.11; O 0.92 0.67 -3.63; O 3.27 -0.10 -2.17; O 0.89 3.15 -2.18; O -1.51 -1.11 -3.55"}, "saddle of the hop in another direction": {"energy_over_the_lowest_site_eV": 2.142, "nearest_neighbours_A": "1 O at 1.33, 1 O at 2.06, 1 Ti at 2.11", "height_over_the_clean_slab's_outermost_atom_A": 0.11, "most_displaced_atom_of_the_slab": "O, by 0.25 Å", "adatom's_Bader_charge_e": 0.44, "adatom's_Hirshfeld_moment_muB": 0.0, "highest_filled_and_lowest_empty_level_at_the_sampled_k_points_from_the_vacuum_eV": {"r²SCAN+rVV10": [-5.77, -5.45], "HSE06+D3(BJ)": [-6.17, -5.09]}, "adatom's_rough_share_of_the_motion_along_the_path": 0.6, "atoms_around_the_adatom_A": "C 0.00 0.00 0.00; O 0.56 0.28 -1.18; O 0.37 -2.02 -0.17; Ti -1.55 0.36 -1.39; Ti 1.81 -1.48 -1.25; O -0.95 2.24 -1.14; O -2.00 -1.51 -1.32; Ti 0.91 2.27 -1.56; O 2.86 -0.52 -0.13; Ti -0.76 -3.09 -1.21; O 0.51 -2.25 -2.68; O -1.41 0.37 -3.35; O -3.46 0.47 -1.20; O 2.83 2.06 -1.21; O 2.83 -0.51 -2.67; O 0.94 2.14 -3.34"}, "other site 1": {"energy_over_the_lowest_site_eV": 0.685, "nearest_neighbours_A": "1 O at 1.27, 1 O at 1.35, 1 Ti at 2.06", "height_over_the_clean_slab's_outermost_atom_A": -0.26, "most_displaced_atom_of_the_slab": "O, by 0.65 Å", "adatom's_Bader_charge_e": 1.14, "adatom's_Hirshfeld_moment_muB": 0.1, "cell's_moment_muB": 1.0, "atoms_around_the_adatom_A": "C 0.00 0.00 0.00; O 0.99 -0.76 0.28; O -0.94 -0.61 -0.75; Ti -0.37 1.72 -1.07; O 1.65 1.46 -1.04; Ti 0.29 -2.32 -1.04; O -2.31 1.53 -0.77; O 1.51 -1.19 -2.24; Ti 2.82 -0.12 -1.04; O -0.83 -2.94 0.23; Ti -2.89 -0.23 -1.17; O -0.40 1.48 -2.95; O 0.17 3.47 -0.74; O -0.86 -2.93 -2.31; O 3.86 0.61 0.23; O -3.28 -2.12 -0.85; Ti 2.01 3.28 -1.21; O 1.57 -3.66 -0.76; O -2.79 -0.25 -2.96"}, "other site 2": {"energy_over_the_lowest_site_eV": 0.687, "nearest_neighbours_A": "1 O at 1.26, 1 O at 1.33, 1 Ti at 2.12", "height_over_the_clean_slab's_outermost_atom_A": -0.27, "most_displaced_atom_of_the_slab": "O, by 0.68 Å", "adatom's_Bader_charge_e": 1.25, "adatom's_Hirshfeld_moment_muB": 0.01, "cell's_moment_muB": 1.5, "atoms_around_the_adatom_A": "C 0.00 0.00 0.00; O 0.39 -1.16 0.32; O 0.86 0.67 -0.75; Ti -1.57 0.90 -1.09; O -1.89 -1.10 -1.06; Ti 2.12 -0.99 -1.04; O -0.80 2.61 -0.77; O 0.66 -1.80 -2.22; Ti -0.75 -2.74 -1.04; O 3.05 -0.12 0.24; Ti 1.12 2.69 -1.15; O -1.32 0.83 -2.93; O -3.36 0.88 -0.77; O 3.05 -0.09 -2.30; O -1.78 -3.47 0.24; O 3.01 2.44 -0.82; O 3.01 -2.62 -0.75; O 1.07 2.58 -2.95; Ti -3.76 -0.98 -1.21"}, "other site 3": {"energy_over_the_lowest_site_eV": 1.095, "nearest_neighbours_A": "1 O at 1.28, 1 O at 1.42", "height_over_the_clean_slab's_outermost_atom_A": 1.04, "most_displaced_atom_of_the_slab": "O, by 0.91 Å, with its neighbours 1 C at 1.28, 1 Ti at 2.03 Å", "adatom's_Bader_charge_e": 1.19, "adatom's_Hirshfeld_moment_muB": 0.0, "cell's_moment_muB": 1.0, "atoms_around_the_adatom_A": "C 0.00 0.00 0.00; O -0.90 -0.65 -0.63; O 0.83 0.61 -0.98; Ti -0.33 -0.24 -2.54; O 0.82 -1.85 -2.24; O -1.52 1.34 -2.25; Ti 2.10 1.54 -2.10; O 0.88 0.64 -3.60; O 3.22 -0.14 -2.13; O 0.84 3.11 -2.14; O -1.57 -1.15 -3.52; O 3.24 2.37 -1.01"}, "rearranged structure": {"energy_over_the_lowest_site_eV": -0.17, "nearest_neighbours_A": "1 O at 1.12", "height_over_the_clean_slab's_outermost_atom_A": 1.07, "most_displaced_atom_of_the_slab": "O, by 3.67 Å, with its neighbours 1 C at 1.12 Å", "adatom's_Bader_charge_e": 1.18, "adatom's_Hirshfeld_moment_muB": 0.0, "cell's_moment_muB": 0.49, "atoms_around_the_adatom_A": "C 0.00 0.00 0.00; O -0.14 0.19 1.10; Ti 0.15 -0.20 -2.43; O -1.79 -0.09 -2.19; O 0.63 1.68 -2.19; O -0.29 -2.09 -2.18; O 2.08 -0.35 -2.18; O -1.76 2.40 -1.04; Ti -2.25 -1.93 -2.50; Ti 2.52 1.57 -2.50; Ti -2.95 1.59 -2.14; Ti -0.62 3.30 -2.14"}}, "clean_surface": {"band_edges_on_a_Γ_centred_2x2_mesh_from_the_vacuum_eV": {"r²SCAN+rVV10": [-7.53, -5.3], "HSE06+D3(BJ)": [-8.27, -4.88]}, "the_same_at_the_k_points_of_the_adatom's_runs,_which_can_miss_the_edges": {"r²SCAN+rVV10": [-7.53, -5.3], "HSE06+D3(BJ)": [-8.27, -4.88]}}, "free_atom": {"moment_muB": {"r²SCAN+rVV10": 2.0, "rev-vdW-DF2": 2.0, "PBEsol": 2.0, "HSE06+D3(BJ)": 2.0}}, "notes_on_the_results": {"doubts": ["The search in r²SCAN+rVV10 ended with a site or path that DFT hadn't converged and that might change a barrier.", "r²SCAN+rVV10 converged on a lower minimum than the one given, which the search's last paths don't include, so it may have missed a lower site.", "The search met a structure in which the atom has gone beneath the surface, or displaced or reacted with its atoms, and which is 0.17 eV lower in r²SCAN+rVV10. So any barriers are those of a metastable adatom, and the barrier to that structure, which wasn't calculated, may be lower.", "In r²SCAN+rVV10 a path between sites that is lower than the hop leads down into a rearranged structure, on the corrected potential. It wasn't counted as a hop, so the atom may well sink or react before it hops, and no rates are given.", "For the lowest site and rearranged structure, the program warned in r²SCAN+rVV10 that it couldn't confirm the electronic state as the lowest.", "In r²SCAN+rVV10 the lowest site, saddle of the hop in the easiest direction, other site 1, other site 2, other site 3 and rearranged structure have partly filled or nearly touching levels, so the energy and moment there may depend on the cell and the k-mesh, and no polaron was sought.", "For the lowest site and saddle of the hop in the easiest direction, the program warned in HSE06+D3(BJ) that the gap may close between the k-points.", "For the lowest site, the program warned in HSE06+D3(BJ) that it couldn't confirm the electronic state as the lowest.", "In HSE06+D3(BJ) the spin differs between a site and its saddle. The barrier assumes that it changes freely, and a crossing of the two states elsewhere on the path could lie higher."]}, "run_times": ["r²SCAN+rVV10 relaxation of a clean slab (126 atoms): 224 s on 16 vCPUs (AMD EPYC).", "search for sites and paths on the learned potential PET-MAD-S v1.6.0 (127 atoms): 3,117 s on 16 vCPUs (AMD EPYC).", "r²SCAN+rVV10 single points that steer the search in the DFT code, 16 runs (127 atoms): 289 to 1,306 s each on 16 vCPUs (AMD EPYC, AMD EPYC 9755, Intel Xeon).", "search for sites and paths on the learned potential PET-MAD-S v1.6.0, corrected to the DFT points so far, 13 runs (127 atoms): 5,226 to 21,264 s each on 16 vCPUs (AMD EPYC, Intel Xeon).", "r²SCAN+rVV10 points that settle a minimum, and its search for lower states, in the DFT code, 3 runs (127 atoms): 1,392 to 11,699 s each on 16 vCPUs (AMD EPYC, Intel Xeon).", "r²SCAN+rVV10 points that settle a saddle, and its search for lower states, in the DFT code, 6 runs (127 atoms): 781 to 8,877 s each on 16 vCPUs (AMD EPYC, Intel Xeon).", "r²SCAN+rVV10 points that settle a minimum, and its search for lower states, in the DFT code, 6 runs (127 atoms): 83 to 212 s each on one H100.", "r²SCAN+rVV10 points that settle a saddle, and its search for lower states, in the DFT code, 10 runs (127 atoms): 101 to 334 s each on one H100.", "r²SCAN+rVV10 single points that steer the search in the DFT code, 8 runs (127 atoms): 21 to 48 s each on one H100.", "r²SCAN+rVV10 single point of a clean slab, with the search for lower states, in the DFT code (126 atoms): 165 s on 16 vCPUs (AMD EPYC).", "r²SCAN+rVV10 states of a free atom in the DFT code (1 atoms): 98 s on 8 vCPUs (Intel Xeon).", "r²SCAN+rVV10 single point of a clean slab, for its band edges, in the DFT code (126 atoms): 7 s on one H200.", "r²SCAN+rVV10 single points for the adatom's vibrations in the DFT code, 3 runs (127 atoms): 23 to 37 s each on one H100.", "rev-vdW-DF2 relaxation of a clean slab, 2 runs (126 atoms): 96 to 122 s each on 16 vCPUs (AMD EPYC).", "rev-vdW-DF2 single point of a clean slab, with the search for lower states, in the DFT code (126 atoms): 96 s on 16 vCPUs (AMD EPYC).", "rev-vdW-DF2 states of a free atom in the DFT code (1 atoms): 228 s on 8 vCPUs (AMD EPYC 9755).", "rev-vdW-DF2 points that settle a minimum, and its search for lower states, in the DFT code (127 atoms): 149 s on one H100.", "rev-vdW-DF2 points that settle a saddle, and its search for lower states, in the DFT code, 4 runs (127 atoms): 59 to 97 s each on one H100.", "PBEsol relaxation of a clean slab, 2 runs (126 atoms): 41 to 105 s each on 16 vCPUs (AMD EPYC).", "PBEsol single point of a clean slab, with the search for lower states, in the DFT code (126 atoms): 71 s on 16 vCPUs (AMD EPYC).", "PBEsol states of a free atom in the DFT code (1 atoms): 78 s on 8 vCPUs (Intel Xeon).", "PBEsol points that settle a minimum, and its search for lower states, in the DFT code (127 atoms): 50 s on one H100.", "PBEsol points that settle a saddle, and its search for lower states, in the DFT code, 4 runs (127 atoms): 63 to 215 s each on one H100.", "HSE06+D3(BJ) single point of a clean slab, with the search for lower states, in the DFT code (126 atoms): 57 s on one H200.", "HSE06+D3(BJ) states of a free atom in the DFT code (1 atoms): 157 s on 8 vCPUs (AMD EPYC 9755).", "HSE06+D3(BJ) single point of a clean slab, for its band edges, in the DFT code (126 atoms): 9 s on one H200.", "HSE06+D3(BJ) single points, with the search for lower states, in the DFT code, 2 runs (127 atoms): 899 to 927 s each on one H100."]}